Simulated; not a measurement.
{"formula": "BaSrGa3", "space_group": "Cmcm", "property": "surface energy and work function", "of": {"face": "(1 3 1)", "termination": "Ga, with Ga at 0.29 Å and Ba at 0.38 Å beneath it as cut"}, "method": {"name": "r²SCAN on a slab", "program": "dft", "known_error": "In our r²SCAN tests, work functions were 0.2 eV too low on average and up to 0.7 (37 faces of 16 crystals), and five elements' mean surface energies within 21% of measurement; compounds' are untested."}, "notes": ["The surface stress is rough: in our test on one face of a metal, it went from 0.8 to 1.9 N/m with the mesh and the thickness.", "The cut breaks 12.3 Sr–Ga (3.45 to 3.54 Å), 6.2 Ba–Ga (3.45 to 3.46 Å), 4.1 Ba–Ba (4.36 to 4.40 Å) and 3.1 Ga–Ga (2.51 to 2.54 Å) bonds per nm², for the two new faces together.", "The slab is bare and stoichiometric. A learned potential (PET-OMat) chose its cut and starting positions, from which r²SCAN relaxed it. A reconstruction may have been missed, and no other thickness was tried."], "caution": "Some of these results are doubtful; see the notes after them.", "structure": {"cell": {"a": 4.846, "b": 28.187, "c": 4.362}, "sites": [["Ba", "4c", 0, 0.1975, 0.25], ["Sr", "4c", 0, 0.9346, 0.25], ["Ga", "4c", 0, 0.3432, 0.25], ["Ga", "4c", 0, 0.5219, 0.25], ["Ga", "4c", 0, 0.6103, 0.25]], "relaxed_in": "r²SCAN", "starting_structure": "a calculated one from the Alexandria database", "slab": {"atoms": 40, "thickness_A": 12.3, "surface_cell": {"a": 6.52, "b": 14.95, "gamma": 85.7}}}, "values": {"surface_energy_J_per_m2": 0.66, "work_function_eV": 2.81, "tensile_surface_stress_averaged_over_directions_N_per_m": 0.6, "outer_atoms_move_out_from_slab_middle_A": {"Ga": -0.44}}, "ground_state": {"method": "r²SCAN", "program": "dft", "energy_above_hull_meV_per_atom": 20, "magnetic_order": "none"}, "notes_on_the_results": {"notes": ["Those differ slightly, which adds to the error of any difference between the runs, and can by itself fail a check."]}, "run_times": {"this_property": ["The learned potential PET-OMat, first guess at the structure, which DFT may not use (10 atoms): 6 s on 4 vCPUs (AMD EPYC).", "The learned potential PET-OMat, screening and relaxations of candidate slabs, 3 runs (at most 112 atoms): from 1.9 min (1 face) to 4.2 min (15 faces) on 16 vCPUs (AMD EPYC), summing to 8.1 min.", "r²SCAN relaxation in a fixed cell, 4 runs (cell with vacuum): from 14 s (10 atoms, 72 k-points, 4 steps) to 4.8 min (40 atoms, 18 k-points, 9 steps) on 16 vCPUs (Intel Xeon), summing to 9.1 min.", "r²SCAN single point (10 atoms, 156 k-points, cell with vacuum): 80 s on 4 vCPUs (Intel Xeon).", "r²SCAN single point, 6 runs: from 26 s (10 atoms, 819 k-points) to 1.9 min (40 atoms, 36 k-points, cell with vacuum) on 16 vCPUs (Intel Xeon), summing to 7.1 min.", "Together these used 6.5 vCPU-hours.", "These runs were for 4 cuts of its faces together."]}}